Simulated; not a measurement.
{"formula": "ZnBeTe2", "space_group": "I-42d", "property": "phonon spectrum", "method": {"name": "harmonic phonons by finite displacements in r²SCAN+rVV10", "program": "The DFT code for the forces and phonopy 4.13 for the interpolation, with our own scripts for the force constants and sums", "known_error": "In our tests of r²SCAN on insulators without moments, the highest optical frequency at Γ, without any longitudinal shift, was typically 1.3% from the measured one (91 crystals) and the entropy at 298 K 1.2% (62), with nine in ten within about 6 and 4%, but one soft polar mode was 30% too low."}, "notes": ["The force constants are from frozen waves at 4 distinct wavevectors, on a superlattice that is at least 11 Å across.", "The LO–TO splitting is from Born charges and ε∞ found by perturbation theory with r²SCAN.", "The sums over the modes are given whether or not the crystal survives to each temperature, and leave out anharmonicity and thermal expansion.", "An instability between the calculated wavevectors could be missed, as could a weak one to a uniform strain.", "The Debye temperature is that of a Debye spectrum with the same mean frequency, and can lie far from the usual one, which rests on the sound waves.", "The dispersion's lines are in the reciprocal axes of the conventional cell, and run from Γ up to the wave that doubles the primitive cell. A point with * is interpolated, which is least sure for the lowest branches, and can make a real mode imaginary. At ζ = 0 the longitudinal modes have their shift for that direction.", "Wavevectors q are in the reciprocal axes of the conventional cell.", "The values leave out spin–orbit coupling.", "The remaining notes are on the crystal's structure and ground state.", "The gap in r²SCAN+rVV10 is typically 20 to 30% too narrow, by our tests.", "With spin–orbit coupling a gap in r²SCAN+rVV10 is usually too narrow, so it needn't be nearer the real one than the gap without."], "values": {"has_imaginary_modes": false, "highest_frequency_cm-1": 473, "optical_frequencies_at_gamma_cm-1": [69, 69, 94, 96, 104, 104, 137, 138, 153, 182, 182, 185, 185, 185, 189, 417, 417, 431, 446, 446, 473], "frequencies_at_zone_boundary_cm-1": {"q = (1/2, 1/2, 0)": [53, 53, 54, 54, 65, 65, 95, 95, 126, 126, 151, 151, 185, 185, 185, 185, 188, 188, 429, 429, 441, 441, 466, 466], "q = (0, 0, 1)": [56, 56, 61, 61, 74, 74, 86, 86, 108, 108, 154, 154, 183, 183, 187, 187, 187, 187, 406, 406, 463, 463, 472, 472], "q = (1/2, 0, 1/2)": [57, 61, 70, 74, 77, 87, 101, 105, 112, 114, 131, 140, 175, 176, 190, 190, 192, 196, 412, 429, 434, 444, 447, 468]}, "dispersion_cm-1": {"(ζ, 0, 0)": {"ζ = 0": [0, 0, 0, 69, 69, 94, 96, 104, 105, 137, 138, 153, 182, 184, 185, 185, 189, 196, 417, 417, 431, 446, 465, 473], "ζ = 1/4*": [34, 39, 53, 72, 73, 89, 90, 105, 105, 134, 136, 146, 178, 180, 188, 190, 190, 196, 415, 424, 428, 445, 461, 465], "ζ = 1/2*": [56, 64, 65, 69, 90, 90, 94, 101, 104, 125, 129, 138, 175, 176, 190, 191, 192, 196, 412, 428, 439, 439, 449, 468], "ζ = 3/4*": [59, 63, 65, 72, 73, 81, 86, 91, 113, 115, 140, 145, 180, 181, 187, 189, 190, 193, 408, 416, 451, 452, 463, 472], "ζ = 1": [56, 56, 61, 61, 74, 74, 86, 86, 108, 108, 154, 154, 183, 183, 187, 187, 187, 187, 406, 406, 463, 463, 472, 472]}, "(ζ, ζ, 0)": {"ζ = 0": [0, 0, 0, 69, 69, 94, 96, 104, 105, 137, 138, 153, 182, 184, 185, 185, 189, 196, 417, 417, 431, 446, 465, 473], "ζ = 1/8*": [21, 27, 41, 69, 74, 90, 91, 105, 105, 137, 137, 149, 182, 183, 184, 185, 190, 198, 417, 420, 429, 447, 463, 467], "ζ = 1/4*": [39, 53, 63, 68, 76, 85, 86, 94, 106, 139, 142, 142, 180, 182, 185, 186, 191, 197, 418, 425, 433, 449, 459, 460], "ζ = 3/8*": [52, 56, 59, 64, 67, 74, 82, 105, 108, 135, 146, 149, 183, 183, 186, 186, 190, 192, 422, 431, 437, 446, 460, 464], "ζ = 1/2": [53, 53, 54, 54, 65, 65, 95, 95, 126, 126, 151, 151, 185, 185, 185, 185, 188, 188, 429, 429, 441, 441, 466, 466]}, "(0, 0, ζ)": {"ζ = 0": [0, 0, 0, 69, 69, 94, 99, 104, 104, 137, 138, 153, 182, 182, 185, 185, 189, 193, 417, 417, 446, 446, 455, 473], "ζ = 1/4*": [18, 18, 28, 69, 69, 90, 96, 102, 102, 140, 140, 150, 183, 183, 186, 186, 189, 193, 414, 414, 451, 451, 456, 472], "ζ = 1/2*": [34, 34, 55, 68, 68, 83, 90, 96, 96, 140, 145, 147, 183, 183, 187, 187, 188, 191, 410, 410, 457, 461, 461, 470], "ζ = 3/4*": [48, 48, 65, 65, 72, 77, 89, 89, 91, 126, 151, 152, 183, 183, 187, 187, 187, 189, 407, 407, 460, 466, 469, 469], "ζ = 1": [56, 56, 61, 61, 74, 74, 86, 86, 108, 108, 154, 154, 183, 183, 187, 187, 187, 187, 406, 406, 463, 463, 472, 472]}}, "density_of_states": {"bin_width_cm-1": 25, "percent_of_modes": [0, 3, 17, 13, 6, 12, 0, 25, 0, 0, 0, 0, 0, 0, 0, 0, 6, 9, 10]}, "mean_frequency_cm-1": 203, "mean_frequency_by_element_cm-1": {"Zn": 145, "Be": 429, "Te": 119}, "debye_temperature_of_the_mean_frequency_K": 389, "widest_gap_cm-1": 208, "branch_groups": [{"branches": 12, "range_cm-1": [0, 154], "kinetic_energy_percent": {"Te": 79, "Zn": 19}}, {"branches": 6, "range_cm-1": [175, 198], "kinetic_energy_percent": {"Zn": 61, "Te": 39}}, {"branches": 6, "range_cm-1": [406, 473], "kinetic_energy_percent": {"Be": 96}}], "zero_point_energy_meV_per_atom": 37.7, "vibrational_free_energy_meV_per_atom": {"50 K": 37, "100 K": 32, "200 K": 13, "298 K": -17, "600 K": -149, "1000 K": -383}, "vibrational_entropy_J_per_K_mol_atoms": {"50 K": 4.6, "100 K": 12.6, "200 K": 24.7, "298 K": 33.3, "600 K": 49.7, "1000 K": 62.2}, "isochoric_heat_capacity_J_per_K_mol_atoms": {"50 K": 8.2, "100 K": 14.7, "200 K": 20.2, "298 K": 22.4, "600 K": 24.2, "1000 K": 24.7}, "isochoric_specific_heat_at_298_K_J_per_g_K": 0.272, "mean_on_site_force_constant_N_per_m": {"Zn": 94, "Be": 100, "Te": 137}, "rms_displacement_along_one_axis_at_298_K_Å": {"Zn": 0.11, "Be": 0.106, "Te": 0.091}, "rms_displacement_along_one_axis_at_0_K_Å": {"Zn": 0.048, "Be": 0.071, "Te": 0.037}, "rms_displacement_by_axis_at_298_K_Å": {"Zn": {"c": 0.112, "perpendicular to c": 0.109}, "Be": {"c": 0.105, "perpendicular to c": 0.107}, "Te": {"c": 0.091, "perpendicular to c": 0.091}}}, "structure": {"cell": {"a": 5.872, "c": 11.636}, "sites": [["Zn", "4a", 0, 0, 0], ["Be", "4b", 0, 0, 0.5], ["Te", "8d", 0.276, 0.25, 0.125]], "relaxed_in": "r²SCAN+rVV10", "starting_structure": "a calculated one from the Alexandria database"}, "ground_state": {"method": "r²SCAN+rVV10", "program": "dft", "energy_above_hull_meV_per_atom": 6, "magnetic_order": "none"}, "notes_on_the_results": {"notes": ["The optical frequencies at Γ are without the shift of the longitudinal modes, which takes none above the highest.", "The zone's boundary is listed only where a wave doubles the cell. The softest mode there has 66% of its kinetic energy on Te and 33% on Zn. Zn moves furthest."]}, "run_times": {"this_property": ["r²SCAN+rVV10 single point, 9 runs (8 atoms, 128 k-points): 15 to 30 s each on 4 vCPUs (AMD EPYC), summing to 3.9 min.", "r²SCAN+rVV10 single point, 23 runs (16 atoms, 64 k-points): 15 to 24 s each on 16 vCPUs (AMD EPYC), summing to 6.7 min.", "r²SCAN DFPT permittivity and Born charges with their ground state (8 atoms, 75 k-points, 7×7×7 k-mesh for the density and further k-points of its own for the field's response): 83 s on 4 vCPUs (AMD EPYC).", "phonopy, phonon spectrum and thermal properties from given force constants (8 atoms): 2 s on 4 vCPUs (AMD EPYC).", "phonopy, phonon density of states from given force constants (8 atoms): 1 s on 4 vCPUs (AMD EPYC).", "phonopy, phonon dispersion from given force constants (8 atoms): 2 s on 4 vCPUs (AMD EPYC).", "Together these used 2.1 vCPU-hours."]}}